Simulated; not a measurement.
{"series": "Gases splitting across Si–C in organosilicate glass (SiCOH) with CH₂ as a quarter of its bridges", "what_changes": "the gas", "about": "These values are gathered from the members' own records, and the series may have further members that aren't given here. A pair of members is compared in the methods that have both. The methods disagree on it if two put it in opposite orders, each by more than any stated margin, and it's otherwise too close to tell if one is within that margin. Signs are counted likewise. A percentage is null where the mean size is within the margin. Agreement between methods doesn't show that they're right.", "quantities": [{"quantity": "the lowest top over the free gas, in eV", "methods_and_checks": ["Plane-wave PAW DFT in VASP 6.6.1, at Γ, in periodic amorphous cells with no surface, which a learned potential quenched or annealed and DFT relaxed. The learned potential PET-MAD searched the bonds, and r²SCAN+rVV10 repeated a few. The other methods are single points at its structures. A molecule H–Y splits across a bond M–X, to give M–Y and X–H. It reacts, with no second one to help it, and energies have no zero-point term. A top is a path's highest saddle, and its barrier counts from the lowest minimum found before it, inside the film. A lowest value is among the few bonds that DFT repeated, and a typical one is a mean over about three near the potential's median. Energies over the free gas include the strain of making room in a cell of fixed volume, which a surface would spare, and which can outweigh the bonds' own energies in a dense film or for a large molecule. At a metal, Y usually ends among several cations, of which M is only one and needn't be the nearest, so a film's different bonds can give much the same products. In a silicate X may have no second Si, so that the reaction there cuts no bridge between two Si. These reactions missed our thin check against measurements: the lowest energies of reaction were about 1.1 eV (530%) too low, the measured ones lay between our lowest and typical ones, and one of three orders was wrong. In small molecules all four functionals put such tops about 0.2 eV (15%) under CCSD(T)'s, so their agreement doesn't bound the error. A typical value is also unsure by about 0.2 eV (11 to 27%), from the choice of bonds. In films with a metal, a harder search moved values by up to 0.4 eV (about half their size), and a large molecule's typical ones by far more."], "members": [{"member": "H₂", "r²SCAN+rVV10": 2.59, "r²SCAN": 2.67, "rev-vdW-DF2": 2.6, "PBE0-D3(BJ)": 2.59}, {"member": "NH₃", "r²SCAN+rVV10": 1.55, "r²SCAN": 1.77, "rev-vdW-DF2": 1.51, "PBE0-D3(BJ)": 1.54}, {"member": "H₂O", "r²SCAN+rVV10": 1.47, "r²SCAN": 1.65, "rev-vdW-DF2": 1.53, "PBE0-D3(BJ)": 1.59}, {"member": "CH₃OH", "r²SCAN+rVV10": 1.23, "r²SCAN": 1.57, "rev-vdW-DF2": 1.28, "PBE0-D3(BJ)": 1.34}, {"member": "HF", "r²SCAN+rVV10": 1.06, "r²SCAN": 1.19, "rev-vdW-DF2": 1.13, "PBE0-D3(BJ)": 1.22}, {"member": "H₂S", "r²SCAN+rVV10": 1.77, "r²SCAN": 2.06, "rev-vdW-DF2": 1.74, "PBE0-D3(BJ)": 1.79}, {"member": "HCl", "r²SCAN+rVV10": 1.07, "r²SCAN": 1.32, "rev-vdW-DF2": 1.06, "PBE0-D3(BJ)": 1.15}, {"member": "HBr", "r²SCAN+rVV10": 0.88, "r²SCAN": 1.17, "rev-vdW-DF2": 0.9, "PBE0-D3(BJ)": 0.94}], "agreement": {"margin": 0.1, "all methods": {"on_each_member's_sign": {"agree": 8, "disagree": 0}, "on_each_pair's_order": {"agree": 24, "disagree": 0, "too_close_to_tell": 4}}, "r²SCAN against r²SCAN+rVV10": {"on_each_member's_sign": {"agree": 8, "disagree": 0}, "on_each_pair's_order": {"agree": 24, "disagree": 0, "too_close_to_tell": 4}, "mean_difference": 0.222, "mean_absolute_difference_as_percent_of_the_mean_size": 15.3, "mean_absolute_difference_in_changes_between_members_as_percent_of_their_mean_size": 17.3}, "rev-vdW-DF2 against r²SCAN+rVV10": {"on_each_member's_sign": {"agree": 8, "disagree": 0}, "on_each_pair's_order": {"agree": 26, "disagree": 0, "too_close_to_tell": 2}, "mean_difference": 0.0163, "mean_absolute_difference_as_percent_of_the_mean_size": 2.5, "mean_absolute_difference_in_changes_between_members_as_percent_of_their_mean_size": 8.2}, "PBE0-D3(BJ) against r²SCAN+rVV10": {"on_each_member's_sign": {"agree": 8, "disagree": 0}, "on_each_pair's_order": {"agree": 26, "disagree": 0, "too_close_to_tell": 2}, "mean_difference": 0.0675, "mean_absolute_difference_as_percent_of_the_mean_size": 4.8, "mean_absolute_difference_in_changes_between_members_as_percent_of_their_mean_size": 12.1}}}, {"quantity": "the barrier at the bond with the lowest top, in eV", "methods_and_checks": ["Plane-wave PAW DFT in VASP 6.6.1, at Γ, in periodic amorphous cells with no surface, which a learned potential quenched or annealed and DFT relaxed. The learned potential PET-MAD searched the bonds, and r²SCAN+rVV10 repeated a few. The other methods are single points at its structures. A molecule H–Y splits across a bond M–X, to give M–Y and X–H. It reacts, with no second one to help it, and energies have no zero-point term. A top is a path's highest saddle, and its barrier counts from the lowest minimum found before it, inside the film. A lowest value is among the few bonds that DFT repeated, and a typical one is a mean over about three near the potential's median. Energies over the free gas include the strain of making room in a cell of fixed volume, which a surface would spare, and which can outweigh the bonds' own energies in a dense film or for a large molecule. At a metal, Y usually ends among several cations, of which M is only one and needn't be the nearest, so a film's different bonds can give much the same products. In a silicate X may have no second Si, so that the reaction there cuts no bridge between two Si. These reactions missed our thin check against measurements: the lowest energies of reaction were about 1.1 eV (530%) too low, the measured ones lay between our lowest and typical ones, and one of three orders was wrong. In small molecules all four functionals put such tops about 0.2 eV (15%) under CCSD(T)'s, so their agreement doesn't bound the error. A typical value is also unsure by about 0.2 eV (11 to 27%), from the choice of bonds. In films with a metal, a harder search moved values by up to 0.4 eV (about half their size), and a large molecule's typical ones by far more."], "members": [{"member": "H₂", "r²SCAN+rVV10": 2.59, "r²SCAN": 2.58, "rev-vdW-DF2": 2.57, "PBE0-D3(BJ)": 2.6}, {"member": "NH₃", "r²SCAN+rVV10": 0.75, "r²SCAN": 0.75, "rev-vdW-DF2": 0.73, "PBE0-D3(BJ)": 0.74}, {"member": "H₂O", "r²SCAN+rVV10": 1.99, "r²SCAN": 2.02, "rev-vdW-DF2": 2.03, "PBE0-D3(BJ)": 2.1}, {"member": "CH₃OH", "r²SCAN+rVV10": 1.75, "r²SCAN": 1.76, "rev-vdW-DF2": 1.68, "PBE0-D3(BJ)": 1.81}, {"member": "HF", "r²SCAN+rVV10": 1.6, "r²SCAN": 1.6, "rev-vdW-DF2": 1.59, "PBE0-D3(BJ)": 1.68}, {"member": "H₂S", "r²SCAN+rVV10": 2.36, "r²SCAN": 2.36, "rev-vdW-DF2": 2.31, "PBE0-D3(BJ)": 2.4}, {"member": "HCl", "r²SCAN+rVV10": 1.39, "r²SCAN": 1.41, "rev-vdW-DF2": 1.32, "PBE0-D3(BJ)": 1.46}, {"member": "HBr", "r²SCAN+rVV10": 1.39, "r²SCAN": 1.39, "rev-vdW-DF2": 1.39, "PBE0-D3(BJ)": 1.48}], "agreement": {"margin": 0.1, "all methods": {"on_each_member's_sign": {"agree": 8, "disagree": 0}, "on_each_pair's_order": {"agree": 26, "disagree": 0, "too_close_to_tell": 2}}, "r²SCAN against r²SCAN+rVV10": {"on_each_member's_sign": {"agree": 8, "disagree": 0}, "on_each_pair's_order": {"agree": 27, "disagree": 0, "too_close_to_tell": 1}, "mean_difference": 0.00625, "mean_absolute_difference_as_percent_of_the_mean_size": 0.5, "mean_absolute_difference_in_changes_between_members_as_percent_of_their_mean_size": 2.1}, "rev-vdW-DF2 against r²SCAN+rVV10": {"on_each_member's_sign": {"agree": 8, "disagree": 0}, "on_each_pair's_order": {"agree": 26, "disagree": 0, "too_close_to_tell": 2}, "mean_difference": -0.025, "mean_absolute_difference_as_percent_of_the_mean_size": 2.0, "mean_absolute_difference_in_changes_between_members_as_percent_of_their_mean_size": 6.3}, "PBE0-D3(BJ) against r²SCAN+rVV10": {"on_each_member's_sign": {"agree": 8, "disagree": 0}, "on_each_pair's_order": {"agree": 27, "disagree": 0, "too_close_to_tell": 1}, "mean_difference": 0.0563, "mean_absolute_difference_as_percent_of_the_mean_size": 3.4, "mean_absolute_difference_in_changes_between_members_as_percent_of_their_mean_size": 7.0}}}, {"quantity": "the lowest energy of reaction, in eV", "methods_and_checks": ["Plane-wave PAW DFT in VASP 6.6.1, at Γ, in periodic amorphous cells with no surface, which a learned potential quenched or annealed and DFT relaxed. The learned potential PET-MAD searched the bonds, and r²SCAN+rVV10 repeated a few. The other methods are single points at its structures. A molecule H–Y splits across a bond M–X, to give M–Y and X–H. It reacts, with no second one to help it, and energies have no zero-point term. A top is a path's highest saddle, and its barrier counts from the lowest minimum found before it, inside the film. A lowest value is among the few bonds that DFT repeated, and a typical one is a mean over about three near the potential's median. Energies over the free gas include the strain of making room in a cell of fixed volume, which a surface would spare, and which can outweigh the bonds' own energies in a dense film or for a large molecule. At a metal, Y usually ends among several cations, of which M is only one and needn't be the nearest, so a film's different bonds can give much the same products. In a silicate X may have no second Si, so that the reaction there cuts no bridge between two Si. These reactions missed our thin check against measurements: the lowest energies of reaction were about 1.1 eV (530%) too low, the measured ones lay between our lowest and typical ones, and one of three orders was wrong. In small molecules all four functionals put such tops about 0.2 eV (15%) under CCSD(T)'s, so their agreement doesn't bound the error. A typical value is also unsure by about 0.2 eV (11 to 27%), from the choice of bonds. In films with a metal, a harder search moved values by up to 0.4 eV (about half their size), and a large molecule's typical ones by far more."], "members": [{"member": "H₂", "r²SCAN+rVV10": -0.14, "r²SCAN": -0.08, "rev-vdW-DF2": -0.11, "PBE0-D3(BJ)": -0.25}, {"member": "NH₃", "r²SCAN+rVV10": -0.66, "r²SCAN": -0.46, "rev-vdW-DF2": -0.58, "PBE0-D3(BJ)": -0.67}, {"member": "H₂O", "r²SCAN+rVV10": -1.22, "r²SCAN": -1.07, "rev-vdW-DF2": -1.05, "PBE0-D3(BJ)": -1.15}, {"member": "CH₃OH", "r²SCAN+rVV10": -1.32, "r²SCAN": -1.0, "rev-vdW-DF2": -1.2, "PBE0-D3(BJ)": -1.28}, {"member": "HF", "r²SCAN+rVV10": -1.72, "r²SCAN": -1.62, "rev-vdW-DF2": -1.53, "PBE0-D3(BJ)": -1.61}, {"member": "H₂S", "r²SCAN+rVV10": -0.64, "r²SCAN": -0.35, "rev-vdW-DF2": -0.62, "PBE0-D3(BJ)": -0.74}, {"member": "HCl", "r²SCAN+rVV10": -1.08, "r²SCAN": -0.85, "rev-vdW-DF2": -1.01, "PBE0-D3(BJ)": -1.11}, {"member": "HBr", "r²SCAN+rVV10": -1.13, "r²SCAN": -0.87, "rev-vdW-DF2": -1.04, "PBE0-D3(BJ)": -1.2}], "agreement": {"margin": 0.1, "all methods": {"on_each_member's_sign": {"agree": 7, "disagree": 0, "too_close_to_tell": 1}, "on_each_pair's_order": {"agree": 22, "disagree": 0, "too_close_to_tell": 6}}, "r²SCAN against r²SCAN+rVV10": {"on_each_member's_sign": {"agree": 7, "disagree": 0, "too_close_to_tell": 1}, "on_each_pair's_order": {"agree": 24, "disagree": 0, "too_close_to_tell": 4}, "mean_difference": 0.201, "mean_absolute_difference_as_percent_of_the_mean_size": 20.4, "mean_absolute_difference_in_changes_between_members_as_percent_of_their_mean_size": 19.3}, "rev-vdW-DF2 against r²SCAN+rVV10": {"on_each_member's_sign": {"agree": 8, "disagree": 0}, "on_each_pair's_order": {"agree": 23, "disagree": 0, "too_close_to_tell": 5}, "mean_difference": 0.0963, "mean_absolute_difference_as_percent_of_the_mean_size": 9.7, "mean_absolute_difference_in_changes_between_members_as_percent_of_their_mean_size": 12.7}, "PBE0-D3(BJ) against r²SCAN+rVV10": {"on_each_member's_sign": {"agree": 8, "disagree": 0}, "on_each_pair's_order": {"agree": 22, "disagree": 0, "too_close_to_tell": 6}, "mean_difference": -0.0125, "mean_absolute_difference_as_percent_of_the_mean_size": 6.8, "mean_absolute_difference_in_changes_between_members_as_percent_of_their_mean_size": 16.9}}}, {"quantity": "a typical top over the free gas, in eV", "methods_and_checks": ["Plane-wave PAW DFT in VASP 6.6.1, at Γ, in periodic amorphous cells with no surface, which a learned potential quenched or annealed and DFT relaxed. The learned potential PET-MAD searched the bonds, and r²SCAN+rVV10 repeated a few. The other methods are single points at its structures. A molecule H–Y splits across a bond M–X, to give M–Y and X–H. It reacts, with no second one to help it, and energies have no zero-point term. A top is a path's highest saddle, and its barrier counts from the lowest minimum found before it, inside the film. A lowest value is among the few bonds that DFT repeated, and a typical one is a mean over about three near the potential's median. Energies over the free gas include the strain of making room in a cell of fixed volume, which a surface would spare, and which can outweigh the bonds' own energies in a dense film or for a large molecule. At a metal, Y usually ends among several cations, of which M is only one and needn't be the nearest, so a film's different bonds can give much the same products. In a silicate X may have no second Si, so that the reaction there cuts no bridge between two Si. These reactions missed our thin check against measurements: the lowest energies of reaction were about 1.1 eV (530%) too low, the measured ones lay between our lowest and typical ones, and one of three orders was wrong. In small molecules all four functionals put such tops about 0.2 eV (15%) under CCSD(T)'s, so their agreement doesn't bound the error. A typical value is also unsure by about 0.2 eV (11 to 27%), from the choice of bonds. In films with a metal, a harder search moved values by up to 0.4 eV (about half their size), and a large molecule's typical ones by far more."], "members": [{"member": "H₂", "note": "It's over 3 bonds.", "r²SCAN+rVV10": 2.96, "r²SCAN": 3.05, "rev-vdW-DF2": 2.95, "PBE0-D3(BJ)": 2.95}, {"member": "NH₃", "note": "It's over 3 bonds.", "r²SCAN+rVV10": 2.24, "r²SCAN": 2.45, "rev-vdW-DF2": 2.2, "PBE0-D3(BJ)": 2.31}, {"member": "H₂O", "note": "It's over 3 bonds.", "r²SCAN+rVV10": 1.87, "r²SCAN": 2.06, "rev-vdW-DF2": 1.87, "PBE0-D3(BJ)": 2.01}, {"member": "CH₃OH", "note": "It's over 3 bonds.", "r²SCAN+rVV10": 1.79, "r²SCAN": 2.16, "rev-vdW-DF2": 1.8, "PBE0-D3(BJ)": 1.93}, {"member": "HF", "note": "It's over 3 bonds.", "r²SCAN+rVV10": 1.5, "r²SCAN": 1.64, "rev-vdW-DF2": 1.53, "PBE0-D3(BJ)": 1.68}, {"member": "H₂S", "note": "It's over 3 bonds.", "r²SCAN+rVV10": 2.43, "r²SCAN": 2.73, "rev-vdW-DF2": 2.44, "PBE0-D3(BJ)": 2.45}, {"member": "HCl", "note": "It's over 3 bonds.", "r²SCAN+rVV10": 1.66, "r²SCAN": 1.91, "rev-vdW-DF2": 1.73, "PBE0-D3(BJ)": 1.7}, {"member": "HBr", "note": "It's over 3 bonds.", "r²SCAN+rVV10": 1.51, "r²SCAN": 1.8, "rev-vdW-DF2": 1.51, "PBE0-D3(BJ)": 1.54}], "agreement": {"margin": 0.1, "all methods": {"on_each_member's_sign": {"agree": 8, "disagree": 0}, "on_each_pair's_order": {"agree": 24, "disagree": 1, "too_close_to_tell": 3}}, "r²SCAN against r²SCAN+rVV10": {"on_each_member's_sign": {"agree": 8, "disagree": 0}, "on_each_pair's_order": {"agree": 26, "disagree": 0, "too_close_to_tell": 2}, "mean_difference": 0.23, "mean_absolute_difference_as_percent_of_the_mean_size": 11.5, "mean_absolute_difference_in_changes_between_members_as_percent_of_their_mean_size": 18.6}, "rev-vdW-DF2 against r²SCAN+rVV10": {"on_each_member's_sign": {"agree": 8, "disagree": 0}, "on_each_pair's_order": {"agree": 25, "disagree": 0, "too_close_to_tell": 3}, "mean_difference": 0.00875, "mean_absolute_difference_as_percent_of_the_mean_size": 1.1, "mean_absolute_difference_in_changes_between_members_as_percent_of_their_mean_size": 6.1}, "PBE0-D3(BJ) against r²SCAN+rVV10": {"on_each_member's_sign": {"agree": 8, "disagree": 0}, "on_each_pair's_order": {"agree": 25, "disagree": 0, "too_close_to_tell": 3}, "mean_difference": 0.0762, "mean_absolute_difference_as_percent_of_the_mean_size": 3.9, "mean_absolute_difference_in_changes_between_members_as_percent_of_their_mean_size": 13.8}}}, {"quantity": "a typical barrier, in eV", "methods_and_checks": ["Plane-wave PAW DFT in VASP 6.6.1, at Γ, in periodic amorphous cells with no surface, which a learned potential quenched or annealed and DFT relaxed. The learned potential PET-MAD searched the bonds, and r²SCAN+rVV10 repeated a few. The other methods are single points at its structures. A molecule H–Y splits across a bond M–X, to give M–Y and X–H. It reacts, with no second one to help it, and energies have no zero-point term. A top is a path's highest saddle, and its barrier counts from the lowest minimum found before it, inside the film. A lowest value is among the few bonds that DFT repeated, and a typical one is a mean over about three near the potential's median. Energies over the free gas include the strain of making room in a cell of fixed volume, which a surface would spare, and which can outweigh the bonds' own energies in a dense film or for a large molecule. At a metal, Y usually ends among several cations, of which M is only one and needn't be the nearest, so a film's different bonds can give much the same products. In a silicate X may have no second Si, so that the reaction there cuts no bridge between two Si. These reactions missed our thin check against measurements: the lowest energies of reaction were about 1.1 eV (530%) too low, the measured ones lay between our lowest and typical ones, and one of three orders was wrong. In small molecules all four functionals put such tops about 0.2 eV (15%) under CCSD(T)'s, so their agreement doesn't bound the error. A typical value is also unsure by about 0.2 eV (11 to 27%), from the choice of bonds. In films with a metal, a harder search moved values by up to 0.4 eV (about half their size), and a large molecule's typical ones by far more."], "members": [{"member": "H₂", "note": "It's over 3 bonds.", "r²SCAN+rVV10": 3.04, "r²SCAN": 3.05, "rev-vdW-DF2": 3.02, "PBE0-D3(BJ)": 3.06}, {"member": "NH₃", "note": "It's over 3 bonds.", "r²SCAN+rVV10": 2.64, "r²SCAN": 2.66, "rev-vdW-DF2": 2.56, "PBE0-D3(BJ)": 2.7}, {"member": "H₂O", "note": "It's over 3 bonds.", "r²SCAN+rVV10": 2.41, "r²SCAN": 2.42, "rev-vdW-DF2": 2.33, "PBE0-D3(BJ)": 2.49}, {"member": "CH₃OH", "note": "It's over 3 bonds.", "r²SCAN+rVV10": 2.27, "r²SCAN": 2.31, "rev-vdW-DF2": 2.21, "PBE0-D3(BJ)": 2.37}, {"member": "HF", "note": "It's over 3 bonds.", "r²SCAN+rVV10": 2.04, "r²SCAN": 2.05, "rev-vdW-DF2": 2.0, "PBE0-D3(BJ)": 2.14}, {"member": "H₂S", "note": "It's over 3 bonds.", "r²SCAN+rVV10": 2.95, "r²SCAN": 2.97, "rev-vdW-DF2": 2.94, "PBE0-D3(BJ)": 3.0}, {"member": "HCl", "note": "It's over 3 bonds.", "r²SCAN+rVV10": 1.94, "r²SCAN": 1.96, "rev-vdW-DF2": 1.98, "PBE0-D3(BJ)": 1.98}, {"member": "HBr", "note": "It's over 3 bonds.", "r²SCAN+rVV10": 1.78, "r²SCAN": 1.8, "rev-vdW-DF2": 1.77, "PBE0-D3(BJ)": 1.84}], "agreement": {"margin": 0.1, "all methods": {"on_each_member's_sign": {"agree": 8, "disagree": 0}, "on_each_pair's_order": {"agree": 26, "disagree": 0, "too_close_to_tell": 2}}, "r²SCAN against r²SCAN+rVV10": {"on_each_member's_sign": {"agree": 8, "disagree": 0}, "on_each_pair's_order": {"agree": 26, "disagree": 0, "too_close_to_tell": 2}, "mean_difference": 0.0187, "mean_absolute_difference_as_percent_of_the_mean_size": 0.8, "mean_absolute_difference_in_changes_between_members_as_percent_of_their_mean_size": 1.8}, "rev-vdW-DF2 against r²SCAN+rVV10": {"on_each_member's_sign": {"agree": 8, "disagree": 0}, "on_each_pair's_order": {"agree": 26, "disagree": 0, "too_close_to_tell": 2}, "mean_difference": -0.0325, "mean_absolute_difference_as_percent_of_the_mean_size": 1.8, "mean_absolute_difference_in_changes_between_members_as_percent_of_their_mean_size": 8.6}, "PBE0-D3(BJ) against r²SCAN+rVV10": {"on_each_member's_sign": {"agree": 8, "disagree": 0}, "on_each_pair's_order": {"agree": 26, "disagree": 0, "too_close_to_tell": 2}, "mean_difference": 0.0638, "mean_absolute_difference_as_percent_of_the_mean_size": 2.7, "mean_absolute_difference_in_changes_between_members_as_percent_of_their_mean_size": 6.0}}}, {"quantity": "a typical energy of reaction, in eV", "methods_and_checks": ["Plane-wave PAW DFT in VASP 6.6.1, at Γ, in periodic amorphous cells with no surface, which a learned potential quenched or annealed and DFT relaxed. The learned potential PET-MAD searched the bonds, and r²SCAN+rVV10 repeated a few. The other methods are single points at its structures. A molecule H–Y splits across a bond M–X, to give M–Y and X–H. It reacts, with no second one to help it, and energies have no zero-point term. A top is a path's highest saddle, and its barrier counts from the lowest minimum found before it, inside the film. A lowest value is among the few bonds that DFT repeated, and a typical one is a mean over about three near the potential's median. Energies over the free gas include the strain of making room in a cell of fixed volume, which a surface would spare, and which can outweigh the bonds' own energies in a dense film or for a large molecule. At a metal, Y usually ends among several cations, of which M is only one and needn't be the nearest, so a film's different bonds can give much the same products. In a silicate X may have no second Si, so that the reaction there cuts no bridge between two Si. These reactions missed our thin check against measurements: the lowest energies of reaction were about 1.1 eV (530%) too low, the measured ones lay between our lowest and typical ones, and one of three orders was wrong. In small molecules all four functionals put such tops about 0.2 eV (15%) under CCSD(T)'s, so their agreement doesn't bound the error. A typical value is also unsure by about 0.2 eV (11 to 27%), from the choice of bonds. In films with a metal, a harder search moved values by up to 0.4 eV (about half their size), and a large molecule's typical ones by far more."], "members": [{"member": "H₂", "note": "It's over 3 bonds.", "r²SCAN+rVV10": 0.54, "r²SCAN": 0.62, "rev-vdW-DF2": 0.55, "PBE0-D3(BJ)": 0.48}, {"member": "NH₃", "note": "It's over 3 bonds.", "r²SCAN+rVV10": 0.2, "r²SCAN": 0.41, "rev-vdW-DF2": 0.29, "PBE0-D3(BJ)": 0.26}, {"member": "H₂O", "note": "It's over 3 bonds.", "r²SCAN+rVV10": -0.34, "r²SCAN": -0.16, "rev-vdW-DF2": -0.24, "PBE0-D3(BJ)": -0.2}, {"member": "CH₃OH", "note": "It's over 3 bonds.", "r²SCAN+rVV10": -0.31, "r²SCAN": 0.05, "rev-vdW-DF2": -0.17, "PBE0-D3(BJ)": -0.22}, {"member": "HF", "note": "It's over 3 bonds.", "r²SCAN+rVV10": -0.76, "r²SCAN": -0.61, "rev-vdW-DF2": -0.62, "PBE0-D3(BJ)": -0.56}, {"member": "H₂S", "note": "It's over 3 bonds.", "r²SCAN+rVV10": 0.53, "r²SCAN": 0.83, "rev-vdW-DF2": 0.64, "PBE0-D3(BJ)": 0.48}, {"member": "HCl", "note": "It's over 3 bonds.", "r²SCAN+rVV10": 0.21, "r²SCAN": 0.47, "rev-vdW-DF2": 0.35, "PBE0-D3(BJ)": 0.25}, {"member": "HBr", "note": "It's over 3 bonds.", "r²SCAN+rVV10": 0.27, "r²SCAN": 0.57, "rev-vdW-DF2": 0.38, "PBE0-D3(BJ)": 0.25}], "agreement": {"margin": 0.1, "all methods": {"on_each_member's_sign": {"agree": 7, "disagree": 0, "too_close_to_tell": 1}, "on_each_pair's_order": {"agree": 22, "disagree": 0, "too_close_to_tell": 6}}, "r²SCAN against r²SCAN+rVV10": {"on_each_member's_sign": {"agree": 7, "disagree": 0, "too_close_to_tell": 1}, "on_each_pair's_order": {"agree": 22, "disagree": 0, "too_close_to_tell": 6}, "mean_difference": 0.23, "mean_absolute_difference_as_percent_of_the_mean_size": 58.2, "mean_absolute_difference_in_changes_between_members_as_percent_of_their_mean_size": 20.5}, "rev-vdW-DF2 against r²SCAN+rVV10": {"on_each_member's_sign": {"agree": 8, "disagree": 0}, "on_each_pair's_order": {"agree": 23, "disagree": 0, "too_close_to_tell": 5}, "mean_difference": 0.105, "mean_absolute_difference_as_percent_of_the_mean_size": 26.6, "mean_absolute_difference_in_changes_between_members_as_percent_of_their_mean_size": 8.4}, "PBE0-D3(BJ) against r²SCAN+rVV10": {"on_each_member's_sign": {"agree": 8, "disagree": 0}, "on_each_pair's_order": {"agree": 23, "disagree": 0, "too_close_to_tell": 5}, "mean_difference": 0.05, "mean_absolute_difference_as_percent_of_the_mean_size": 20.9, "mean_absolute_difference_in_changes_between_members_as_percent_of_their_mean_size": 20.5}}}]}